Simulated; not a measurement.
{"formula": "CaMgO2", "space_group": "Pmmn", "property": "quasiparticle band gap", "method": {"name": "G₀W₀ from r²SCAN, without phonons or spin–orbit coupling", "program": "dft", "known_error": "In our tests on 25 oxides such as SnO₂, CaO and LaAlO₃, G₀W₀ from r²SCAN missed 12 measured band gaps by 0.4 eV on average, either way, and lay 0.3 above 13 edges of absorption."}, "notes": ["Excitons absorb light below this gap: by some tens of meV in a covalent semiconductor, by up to several tenths of an eV in an oxide, and by 1 to 4 eV where molecular ions or separate groups, such as NO₂⁻ or VO₄³⁻, hold them.", "The DFT code gives the quasiparticle levels, and our own scripts extrapolate them in plane waves and k-points and interpolate them onto a denser mesh of k-points."], "values": {"band_gap_eV": 7.0, "gap_type": "direct", "valence_top_at": "Γ", "conduction_bottom_at": "Γ", "least_direct_gap_eV": 7.0, "numerical_error_eV": 0.07, "quasiparticle_weight_at_valence_top": 0.79, "quasiparticle_weight_at_conduction_bottom": 0.85, "gap_between_the_same_states_in_r²SCAN_eV": 5.14, "gap_between_the_same_states_with_bare_exchange_eV": 14.4}, "structure": {"origin_choice": 2, "cell": {"a": 3.148, "b": 4.598, "c": 6.398}, "sites": [["Ca", "2a", 0.25, 0.25, 0.1347], ["Mg", "2a", 0.25, 0.25, 0.6162], ["O", "2b", 0.25, 0.75, 0.147], ["O", "2b", 0.25, 0.75, 0.6022]], "relaxed_in": "r²SCAN", "starting_structure": "a calculated one from the Open Quantum Materials Database"}, "ground_state": {"method": "r²SCAN", "program": "dft", "energy_above_hull_meV_per_atom": 95, "band_gap_eV": 5.08, "magnetic_order": "none"}, "notes_on_the_results": {"notes": ["In r²SCAN, G₀W₀'s two edge states lie 0.06 eV farther apart than r²SCAN's own band edges.", "On 64 k-points, with the screening and the empty bands cut off at 100 eV, G₀W₀'s gap is an unconverged 6.45 eV. Extrapolating the mesh, from 32 and 64 points, changes that by −0.01 eV. Extrapolating the basis, by runs with harder PAW files and cutoffs of up to 400 eV on a coarser mesh, and by a remainder that is fitted to higher cutoffs in small cells, changes it by +0.56 eV. The numerical error is about ±0.07 eV, mostly from the basis."]}, "run_times": {"this_property": ["G₀W₀@r²SCAN quasiparticle energies with their ground state, 6 runs (8 atoms): from 6 s (4 k-points, 242 bands, 100 eV screening cutoff) to 39 s (4 k-points, 1,714 bands, 400 eV screening cutoff) on 4 vCPUs (AMD EPYC), summing to 1.7 min.", "r²SCAN single point with band energies (8 atoms, 96 k-points, bands at 15 k-points): 6 s on 4 vCPUs (AMD EPYC).", "Together these used 7.1 vCPU-minutes."]}}